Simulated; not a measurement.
{"formula": "Ca2(SO4)(OH)2", "space_group": "C2/c", "property": "refractive index and optical absorption", "method": {"name": "r²SCAN by independent particles, moved to HSE06's gap, without excitons, local fields, phonons or spin–orbit coupling", "program": "dft", "known_error": "In our tests on 54 crystals with direct gaps over 1.2 eV, it missed the refractive index measured below the gap by 3% on average, while Abbe numbers were about a quarter too high, and absorption near the edge was often only half the measured."}, "notes": ["The onsets share the error of HSE06's gap. In our tests on 19 crystals other than halides to which it gave over 6 eV, HSE06 missed the measured gap, mostly an edge of absorption, by 0.65 eV on average, and was usually too narrow.", "The remaining notes are on the crystal's structure and ground state.", "The gap in r²SCAN is typically 20 to 30% too narrow, by our tests."], "structure": {"cell": {"a": 11.504, "b": 8.101, "c": 6.676, "beta": 117.57}, "sites": [["Ca", "8f", 0.2482, 0.0959, 0.3168], ["H", "8f", 0.086, 0.3621, 0.1895], ["S", "4e", 0, 0.813, 0.25], ["O", "8f", 0.0495, 0.2894, 0.6239], ["O", "8f", 0.1084, 0.0795, 0.9109], ["O", "8f", 0.1773, 0.3671, 0.3005]], "relaxed_in": "r²SCAN", "starting_structure": "a calculated one from the Open Quantum Materials Database"}, "values": {"refractive_index_at_long_wavelengths": 1.57, "electronic_permittivity": 2.46, "refractive_index_at_589_nm": 1.58, "refractive_index_at_589_nm_by_polarisation": {"along a": 1.57, "along b": 1.58, "perpendicular to the ab plane": 1.59}, "birefringence_at_long_wavelengths": 0.016, "birefringence_at_589_nm": 0.017, "abbe_number": 73, "onset_of_direct_absorption_at_1_per_μm_eV": 7.3, "onset_above_band_gap_eV": 0.23, "onset_of_direct_absorption_at_10_per_μm_eV": 8.55, "direct_absorption_at_589_nm_per_μm": 0, "efficiency_of_an_ideal_solar_cell_0.5_μm_thick_by_direct_absorption_percent": 0.0}, "ground_state": {"method": "r²SCAN", "program": "dft", "energy_above_hull_meV_per_atom": 10, "magnetic_order": "none"}, "notes_on_the_results": {"notes": ["Every transition is moved up by 1.21 eV, which makes the least direct gap 7.25 eV, as in HSE06. The band gap in HSE06 is 7.07 eV, and without phonons nothing is absorbed between the two.", "The transition across r²SCAN's least direct gap, at Γ, is allowed: its Kane energy 2|p|²/m is 1.77 eV, as a mean over polarisations. That is summed over the 2 transitions within about 0.03 eV of the lowest.", "Some polarisation reaches 1 per μm at 7.28 eV, and at 8.21 eV all of them do, a spread of 0.93 eV. The first polarisation lies along b and the last at 42° from a, 90° apart.", "Up to 14 eV, the mean ε₂, smoothed by 0.1 eV, has a peak of 3.3 at 11.7 eV."]}, "run_times": {"this_property": ["HSE06 single point with band energies (22 atoms, 3×3×3 k-mesh, bands at 5 k-points): 15 s on 16 vCPUs (Intel Xeon).", "r²SCAN single point with independent-particle optics (22 atoms, 75 k-points, 150 bands, k·p interpolation between the k-points): 1.9 min on 4 vCPUs (Intel Xeon).", "r²SCAN single point with independent-particle optics (22 atoms, 75 k-points, 1 k-point for the optics, 64 empty bands): 41 s on 4 vCPUs (Intel Xeon).", "Together these used 14 vCPU-minutes."]}}